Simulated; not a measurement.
{"formula": "MnO(SO4)", "space_group": "P-1", "property": "electric field gradients and quadrupole couplings", "method": {"name": "r²SCAN+U (U = 1.7 eV on Mn)", "program": "dft", "known_error": "In our tests on 74 crystals, none a known magnet or with a U, 83 quadrupole couplings lay typically 10% from the measured ones, but small ones can be far off, and in four salts with nearly degenerate d orbitals Fe's Mössbauer splittings were mostly 1.6 to 3 times too large."}, "notes": ["The gradients are for atoms at rest. Vzz is the tensor's principal value of largest size. A coupling is the size of eQVzz/h, for the isotope's tabulated quadrupole moment Q (Stone, IAEA, INDC(NDS)-0833, 2021). A site's number counts its element's sites in the structure's order.", "The gradients are those of the magnetic state, whose order, uneven filling of the orbitals or slight distortion can give a site a gradient or an asymmetry that the structure's symmetry forbids. Where it makes a site's atoms differ, the largest is given. An NQR line leaves out the hyperfine field of that order, which would split it.", "The remaining notes are on the crystal's structure and ground state.", "In our tests on oxides, the gap in r²SCAN with a U missed measured ones by 0.5 eV on average, and was about as often too wide as too narrow.", "r²SCAN+U can choose the wrong magnetic order, or give one to a crystal that really has none."], "caution": "Some of these results are doubtful; see the notes after them.", "structure": {"cell": {"a": 5.01, "b": 5.39, "c": 6.753, "alpha": 106.34, "beta": 105, "gamma": 99.9}, "sites": [["Mn", "1a", 0, 0, 0], ["Mn", "1b", 0, 0, 0.5], ["S", "2i", 0.339, 0.6778, 0.2546], ["O", "2i", 0.0933, 0.9345, 0.7567], ["O", "2i", 0.1199, 0.6891, 0.3699], ["O", "2i", 0.2916, 0.4016, 0.1214], ["O", "2i", 0.3251, 0.8582, 0.127], ["O", "2i", 0.3739, 0.2321, 0.5716]], "relaxed_in": "r²SCAN+U (U = 1.7 eV on Mn)", "starting_structure": "a calculated one from the Materials Project"}, "values": {"sites": {"Mn1": {"Vzz_1e21_V_per_m2": 5.35, "asymmetry": 0.88, "Vzz_axis": "at 86° to its shortest bond (to O)", "isotope": "55Mn", "quadrupole_coupling_size_MHz": 42.7, "highest_NQR_line_MHz": 11.5}, "Mn2": {"Vzz_1e21_V_per_m2": -10.1, "asymmetry": 0.32, "Vzz_axis": "towards a neighbouring O", "isotope": "55Mn", "quadrupole_coupling_size_MHz": 80.5, "highest_NQR_line_MHz": 23.7}, "S": {"Vzz_1e21_V_per_m2": -2.74, "asymmetry": 0.24, "isotope": "33S", "quadrupole_coupling_size_MHz": 4.6, "highest_NQR_line_MHz": 2.32}, "O1": {"Vzz_1e21_V_per_m2": -7.84, "asymmetry": 0.14, "isotope": "17O", "quadrupole_coupling_size_MHz": 4.85, "highest_NQR_line_MHz": 1.45}, "O2": {"Vzz_1e21_V_per_m2": 14.1, "asymmetry": 0.5, "isotope": "17O", "quadrupole_coupling_size_MHz": 8.71, "highest_NQR_line_MHz": 2.5}, "O3": {"Vzz_1e21_V_per_m2": 13.6, "asymmetry": 0.14, "isotope": "17O", "quadrupole_coupling_size_MHz": 8.44, "highest_NQR_line_MHz": 2.52}, "O4": {"Vzz_1e21_V_per_m2": 13.8, "asymmetry": 0.32, "isotope": "17O", "quadrupole_coupling_size_MHz": 8.54, "highest_NQR_line_MHz": 2.51}, "O5": {"Vzz_1e21_V_per_m2": 15.3, "asymmetry": 0.36, "isotope": "17O", "quadrupole_coupling_size_MHz": 9.45, "highest_NQR_line_MHz": 2.77}}}, "ground_state": {"method": "r²SCAN+U", "program": "dft", "energy_above_hull_meV_per_atom": 94, "magnetic_order": "antiferromagnetic"}, "notes_on_the_results": {"notes": ["By Löwdin's projections, Mn1's d orbitals hold 4.95 electrons, and dxy + dx²−y² − (dxz + dyz)/2 − dz² is −0.18, with z along the axis of Vzz; Mn2's d orbitals hold 4.91 electrons, and dxy + dx²−y² − (dxz + dyz)/2 − dz² is −0.13, with z along the axis of Vzz. These counts move charge from anions to cations, so they compare only between sites with like neighbours, and to about 0.03 electron. A positive imbalance makes Vzz more positive, but uneven p orbitals, which aren't counted, often outweigh it.", "Where the asymmetry is near 1, Vzz's sign and axis say little.", "The remaining notes are on the crystal's structure and ground state.", "The electrons with a U may settle in several states, and this is the lowest that a search found in this cell."]}, "run_times": {"this_property": ["r²SCAN+U single point with electric field gradients (28 atoms, 140 k-points, spin-polarised): 45 s on 16 vCPUs (AMD EPYC).", "r²SCAN+U single point (28 atoms, 140 k-points, spin-polarised): 52 s on 16 vCPUs (AMD EPYC).", "Together these used 26 vCPU-minutes."]}}